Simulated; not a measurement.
{"formula": "Mo2CrB2", "space_group": "P4/mbm", "property": "orbital make-up of the electronic states", "method": {"name": "r²SCAN, with Löwdin's projections of the states", "program": "our DFT code", "known_error": "In our tests on 61 crystals, our DFT code and VASP agreed within 0.05 eV on a centre and 1 point on a share nine times in ten, but another choice of orbitals often changes a share by 10 to 60% of itself, and typically moves a centre by 0.1 eV, or by 0.3 for an early metal's d and 0.7 for a metal's p."}, "notes": ["Our DFT code projects the states on free atoms' orbitals, made orthogonal by Löwdin's method, and our own script averages over energy, so counts and shares are approximate.", "A shell's centre is the mean energy of the middle 80% of its filled states, over all its element's atoms, and its marks are the means around their 10% and 90% points. Its count includes its share of the bonds, so a formally empty shell has one too.", "Energies are from the Fermi level, and states are counted down to −17 eV. A shell may have gaps between its marks, so its centre is a mean and needn't be a level. Weight in a distant band can pull a mark far out, and the centre too.", "Densities of states are of both spins, and are converged to about 5%, except beside narrow peaks and in dips. Those at the Fermi level are averaged over about 0.1 eV, so beside a steep edge they take in its tail.", "The rest of the states lies in shells that aren't named, such as most elements' outer s, or in no orbital, as between the atoms. Most metals' empty p shells aren't projected on, so their neighbours' counts and shares take in part of that weight.", "The remaining notes are on the crystal's structure and ground state.", "r²SCAN can give a metal moments that are too large, or that the real one lacks, and can choose the wrong order."], "structure": {"cell": {"a": 5.829, "c": 3.107}, "sites": [["Mo", "4g", 0.1775, 0.6775, 0], ["Cr", "2b", 0, 0, 0.5], ["B", "4h", 0.3866, 0.8866, 0.5]], "relaxed_in": "r²SCAN", "starting_structure": "a calculated one from the Materials Project"}, "values": {"filled_shells": {"Mo 4d": {"electrons_per_atom": 5.1, "centre_eV": -3.7, "lower_mark_eV": -7.3, "upper_mark_eV": -1.1}, "Cr 3d": {"electrons_per_atom": 5.0, "centre_eV": -2.44, "lower_mark_eV": -5.2, "upper_mark_eV": -0.4}, "B 2p": {"electrons_per_atom": 2.5, "centre_eV": -4.67, "lower_mark_eV": -8.0, "upper_mark_eV": -2.4}}, "states_at_the_fermi_level_per_eV_per_atom": 0.44, "mean_states_per_eV_per_atom_in_ranges_from_the_fermi_level": {"−1.5 to 0 eV": 0.42, "−0.3 to 0 eV": 0.49, "0 to 0.3 eV": 0.46, "0 to 1.5 eV": 0.65}, "shares_at_the_fermi_level_percent": {"Mo 4d": 47, "Cr 3d": 45, "B 2p": 5, "the rest": 3}, "states_at_the_fermi_level_per_eV_per_atom_of_its_element": {"Mo 4d": 0.52, "Cr 3d": 1.0, "B 2p": 0.055}}, "ground_state": {"method": "r²SCAN", "program": "our DFT code", "energy_above_hull_meV_per_atom": 0, "magnetic_order": "antiferromagnetic"}, "notes_on_the_results": {"notes": ["Within 1.5 eV of the Fermi level the density of states, per eV and atom and averaged over about 0.1 eV, is highest (0.89) at +0.65 eV. Within 1.5 eV of the Fermi level it is lowest (0.26) at −1.15 eV."]}, "run_times": {"this_property": ["Our DFT code, r²SCAN single point with density of states (20 atoms, 198 k-points, 1,386-point k-mesh for the density of states, spin-polarised): 2.1 min on 16 vCPUs (AMD EPYC)."]}}